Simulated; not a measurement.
{"formula": "Sn(BF4)2", "space_group": "C2/m", "property": "orbital make-up of the electronic states", "method": {"name": "r²SCAN+rVV10, with Löwdin's projections of the states", "program": "our DFT code", "known_error": "In our tests on 61 crystals, our DFT code and VASP agreed within 0.05 eV on a centre and 1 point on a share nine times in ten, but another choice of orbitals often changes a share by 10 to 60% of itself, and typically moves a centre by 0.1 eV, or by 0.3 for an early metal's d and 0.7 for a metal's p."}, "notes": ["Our DFT code projects the states on free atoms' orbitals, made orthogonal by Löwdin's method, and our own script averages over energy, so counts and shares are approximate.", "A shell's centre is the mean energy of the middle 80% of its filled states, over all its element's atoms, and its marks are the means around their 10% and 90% points. Its count includes its share of the bonds, so a formally empty shell has one too.", "What a shell has below the lowest energy that is counted, as in the 2s bands of N, O and F, is left out, so its count can be short.", "Energies are from the valence-band top, and states are counted down to −12 eV, or −17 for Sn 5s. A shell may have gaps between its marks, so its centre is a mean and needn't be a level. Weight in a distant band can pull a mark far out, and the centre too.", "The shares of the highest filled and the lowest empty state are means over any states that are degenerate with them. Those within 0.3 eV can differ, since a flatter band nearby can outweigh that state.", "The rest of the states lies in shells that aren't named, such as most elements' outer s, or in no orbital, as between the atoms.", "These states are calculated without spin–orbit coupling, which would split Sn 5p.", "The remaining notes are on the crystal's structure and ground state.", "The gap of a halide in r²SCAN+rVV10 is typically 25 to 35% too narrow, by our tests."], "structure": {"cell": {"a": 9.381, "b": 4.92, "c": 6.024, "beta": 113.25}, "sites": [["Sn", "2a", 0, 0, 0], ["B", "4i", 0.2057, 0, 0.6922], ["F", "4i", 0.1634, 0, 0.4424], ["F", "4i", 0.3686, 0, 0.8103], ["F", "8j", 0.1459, 0.2293, 0.7634]], "relaxed_in": "r²SCAN+rVV10", "starting_structure": "a calculated one from the Alexandria database"}, "values": {"filled_shells": {"Sn 5s": {"electrons_per_atom": 1.9, "centre_eV": -2.34, "lower_mark_eV": -6.7, "upper_mark_eV": -0.1}, "Sn 5p": {"electrons_per_atom": 0.6, "centre_eV": -4.34, "lower_mark_eV": -6.8, "upper_mark_eV": -2.6}, "B 2p": {"electrons_per_atom": 0.8, "centre_eV": -5.64, "lower_mark_eV": -6.2, "upper_mark_eV": -4.6}, "F 2p": {"electrons_per_atom": 5.5, "centre_eV": -3.41, "lower_mark_eV": -6.4, "upper_mark_eV": -1.7}}, "shares_within_0.3_eV_of_the_valence_band_top_percent": {"Sn 5s": 53, "F 2p": 44, "the rest": 2}, "shares_within_0.3_eV_of_the_conduction_band_bottom_percent": {"Sn 5p": 86, "F 2p": 5, "the rest": 8}, "shares_of_the_highest_filled_state_percent": {"Sn 5s": 53, "F 2p": 45, "the rest": 1}, "shares_of_the_lowest_empty_state_percent": {"Sn 5p": 86, "F 2p": 4, "the rest": 10}}, "ground_state": {"method": "r²SCAN+rVV10", "program": "our DFT code", "energy_above_hull_meV_per_atom": 0, "magnetic_order": "none"}, "run_times": {"this_property": ["Our DFT code, r²SCAN+rVV10 single point with density of states (11 atoms, 180 k-points, 1,690-point k-mesh for the density of states): 13 s on 16 vCPUs (AMD EPYC)."]}}